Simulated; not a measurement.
{"formula": "MgV4O8", "space_group": "Pm", "property": "relaxed structure and formation energy", "method": {"name": "r²SCAN+U (U = 1 eV on V)", "program": "dft", "known_error": "On oxides and halides with a U in our tests, it missed measured formation enthalpies by 0.03 eV per atom and volumes by 1% on average. Its competing phases and elements may have used one too. Put on one zero, their energies agreed within 0.13 meV per atom in nine of ten, but about one magnetic run in fifty ended in another state."}, "notes": ["A learned potential took the relaxation's first steps, and DFT finished it. No distortion of lower symmetry was looked for, except any that an order of spins or orbitals brings, so the crystal may be unstable against one.", "The hull is built from a list of measured and predicted phases of these elements, in the same method. Most of those were relaxed by a learned potential and then loosely by DFT, which in a few left the potential's cell as it was.", "The energies of the metals with a U, and of O₂, F₂ and Cl₂, each have a shift that is fitted to measured formation enthalpies.", "A label such as V1 counts that element's sites, in the structure's order.", "The formation energy is relative to hcp Mg, V's fitted energy and O₂'s fitted energy.", "In our tests on oxides, the gap in r²SCAN with a U missed measured ones by 0.5 eV on average, and was about as often too wide as too narrow.", "r²SCAN+U can choose the wrong magnetic order, or give one to a crystal that really has none."], "caution": "Some of these results are doubtful; see the notes after them.", "structure": {"cell": {"a": 5.079, "b": 3.005, "c": 9.021, "beta": 89.36}, "sites": [["Mg", "1a", 0, 0, 0], ["V", "1a", 0.0001, 0, 0.3075], ["V", "1a", 0.6039, 0, 0.7773], ["V", "1b", 0.1146, 0.5, 0.5756], ["V", "1b", 0.5065, 0.5, 0.08], ["O", "1a", 0.2525, 0, 0.4465], ["O", "1a", 0.3714, 0, 0.9533], ["O", "1a", 0.71, 0, 0.1727], ["O", "1a", 0.9385, 0, 0.6717], ["O", "1b", 0.1506, 0.5, 0.1717], ["O", "1b", 0.4157, 0.5, 0.6862], ["O", "1b", 0.7829, 0.5, 0.9134], ["O", "1b", 0.8606, 0.5, 0.4178]], "relaxed_in": "r²SCAN+U (U = 1 eV on V)", "before_relaxation": {"source": "a calculated one from the Materials Project", "space_group": "Pm", "cell": {"a": 5.149, "b": 3.06, "c": 9.289, "beta": 90.53}, "sites": [["Mg", "1a", 0, 0, 0], ["V", "1a", 0.0162, 0, 0.307], ["V", "1a", 0.5917, 0, 0.7818], ["V", "1b", 0.0962, 0.5, 0.5775], ["V", "1b", 0.5149, 0.5, 0.0808], ["O", "1a", 0.2501, 0, 0.4564], ["O", "1a", 0.3685, 0, 0.9585], ["O", "1a", 0.7285, 0, 0.1695], ["O", "1a", 0.9168, 0, 0.6671], ["O", "1b", 0.1674, 0.5, 0.1807], ["O", "1b", 0.394, 0.5, 0.6936], ["O", "1b", 0.7846, 0.5, 0.9143], ["O", "1b", 0.8638, 0.5, 0.4121]]}}, "values": {"formation_energy_eV_per_atom": -2.526, "energy_above_hull_meV_per_atom": 81, "band_gap_eV": 0.34, "gap_is_direct": false, "least_direct_gap_eV": 0.36, "density_g_per_cm3": 4.29, "volume_Å3_per_atom": 10.59, "magnetic_order": "ferromagnetic", "kind_of_order_is_decided_in_this_method": true, "net_moment_μB_per_formula_unit": 6.0, "dimensions_of_bonding": 3, "is_polar": true, "nearest_neighbours_Å": {"V–O": 1.8, "Mg–O": 1.93}, "neighbours": {"Mg": "6 O at 1.93 to 2.30 Å [MgO₆ octahedron, uneven bonds, angles 75 to 117°]", "V1 and V3": "6 O at 1.80 to 2.08 Å [VO₆ octahedron, uneven bonds, angles 79 to 102°]", "V2 and V4": "6 O at 1.94 to 2.15 Å [VO₆ octahedron, uneven bonds, angles 78 to 107°]", "O1": "3 V (1 at 1.80 and 2 at 2.02 Å)", "O2 and O3": "1 Mg at 1.93 to 2.13 Å and 3 V at 1.92 to 2.01 Å", "O4, O6 and O8": "3 V at 1.84 to 1.97 Å", "O5": "3 V (1 at 1.98 and 2 at 2.08 Å) and 2 Mg at 2.30 Å", "O7": "2 Mg at 2.03 Å and 3 V (1 at 2.05 and 2 at 2.15 Å)"}, "shortest_distances_of_other_pairs_Å": {"Mg–V": 2.77, "V–V": 2.91, "Mg–Mg": 3.01}, "lowest_mixture_of_other_formulas": [{"formula": "V3O5", "space_group": "P-1", "share_of_atoms": 0.615, "formation_energy_eV_per_atom": -2.519, "structure_is_from": "the Materials Project"}, {"formula": "MgVO3", "space_group": "Cmcm", "share_of_atoms": 0.385, "formation_energy_eV_per_atom": -2.749, "structure_is_from": "the Materials Project"}], "energy_above_that_mixture_meV_per_atom": 81}, "notes_on_the_results": {"notes": ["Through its 6 O, Mg shares a face with 1 V, edges with 2 Mg and 5 V, and corners with 5 V. Through its 6 O, each V shares a face with 0 to 1 Mg, edges with 0 to 4 Mg and 4 V, and corners with 0 to 3 Mg and 4 V (V–O–V 125 to 132°).", "Another structure of this formula, one from the Materials Project in space group C2/m, lies 14 meV per atom below the crystal. That structure has a formation energy of −2.540 eV per atom and 10.5 Å³ per atom, and is listed with 13 atoms in its primitive cell. On its own mesh of k-points, that structure's gap is 0.4 eV in r²SCAN+U (a full calculation may find another magnetic order, and a gap that differs by about 1 eV).", "Occupations of the d shells' natural orbitals, out of 1 for each spin, with U = 1 eV on V: V1, majority 0.97, 0.38, 0.32, 0.29, 0.24 and minority 0.31, 0.27, 0.16, 0.15, 0.10; V2, majority 0.97, 0.91, 0.27, 0.23, 0.18 and minority 0.22, 0.20, 0.11, 0.08, 0.07; V3, majority 0.96, 0.37 × 2, 0.30, 0.22 and minority 0.30, 0.26, 0.15 × 2, 0.09; V4, majority 0.97, 0.93, 0.27, 0.26, 0.15 and minority 0.22 × 2, 0.10, 0.08, 0.07.", "The electrons with a U may settle in several states, and this is the lowest that a search found in this cell.", "The band gap is indirect, from a point near k = (0, 0.3, 0) to the zone-boundary point k = (0.5, 0, 0.5). Both edges of the gap belong to the majority spin. The least direct gap within one spin lies at a point near k = (0, 0.29, 0.03). Here k is in the reciprocal axes of the conventional cell."]}, "run_times": {"relaxation_and_ground_state": ["The learned potential PET-OMat, first guess at the structure, which DFT may not use (13 atoms): 10 s on 4 vCPUs (AMD EPYC).", "r²SCAN+U single point, 17 runs (13 atoms): from 11 s (32 k-points, spin-polarised, light settings) to 35 s (144 k-points, spin-polarised, light settings) on 4 vCPUs (AMD EPYC), summing to 7.7 min.", "r²SCAN+U single point, 36 runs (spin-polarised): from 10 s (13 atoms, 168 k-points, light settings) to 2.4 min (52 atoms, 64 k-points) on 16 vCPUs (AMD EPYC), summing to 17 min.", "r²SCAN+U search for the lowest filling of the orbitals, 2 runs (13 atoms, 30 k-points, spin-polarised, light settings): 21 to 91 s each on 4 vCPUs (AMD EPYC).", "r²SCAN+U relaxation, 5 runs (spin-polarised): from 26 s (13 atoms, 144 k-points, 7 steps) to 4.4 min (52 atoms, 40 k-points, 9 steps) on 16 vCPUs (AMD EPYC), summing to 8.0 min.", "r²SCAN+U single point with band energies, 3 runs (13 atoms, 256 k-points, spin-polarised): from 20 s (bands at 36 k-points) to 30 s (bands at 246 k-points) on 16 vCPUs (AMD EPYC), summing to 71 s.", "Together these used 7.5 vCPU-hours."]}}